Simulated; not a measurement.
{"formula": "Ca4SiP4", "space_group": "P4_2/nmc", "property": "effective masses", "method": {"name": "r²SCAN without spin–orbit coupling or phonons, as the bare bands' conductivity masses, averaged over each edge's carriers at 300 K", "program": "The DFT code and BoltzTraP2 26.3.1", "known_error": "In our tests against HSE06 with spin–orbit coupling, r²SCAN's mean masses were 8% off for the electrons of 12 semiconductors and 13% off for the holes of nine, which were mostly too light."}, "notes": ["A carrier's mass is the harmonic mean over directions.", "The distance to the next band is the least at one k-point, among the states within 0.1 eV of the edge."], "caution": "The crystal's structure or ground state is in some doubt; see the notes after the results.", "values": {"electron_mass_mₑ": 0.66, "electron_masses_by_direction_mₑ": {"in the ab plane": 0.5, "along c": 1.7}, "electron_density_of_states_mass_mₑ": 0.8, "effective_density_of_conduction_states_at_300_K_per_cm3": 1.8e+19, "conduction_bottom_at": "Γ", "distance_to_the_next_conduction_band_eV": 0.51, "hole_mass_mₑ": 1.3, "hole_masses_by_direction_mₑ": {"in the ab plane": 0.99, "along c": 4.1}, "hole_density_of_states_mass_mₑ": 3.3, "effective_density_of_valence_states_at_300_K_per_cm3": 1.5e+20, "valence_top_at": "Γ", "distance_to_the_next_valence_band_eV": 0.0}, "structure": {"origin_choice": 2, "cell": {"a": 8.256, "c": 6.116}, "sites": [["Ca", "8g", 0.25, 0.0196, 0.5696], ["Si", "2a", 0.75, 0.25, 0.75], ["P", "8g", 0.25, 0.5224, 0.0435]], "relaxed_in": "r²SCAN", "starting_structure": "a calculated one from the Alexandria database"}, "ground_state": {"method": "r²SCAN", "program": "dft", "energy_above_hull_meV_per_atom": 29, "magnetic_order": "none"}, "notes_on_the_results": {"notes": ["Two bands meet at the valence top, to within 5 meV.", "The remaining notes are on the crystal's structure and ground state.", "The crystal lies 29 meV per atom above another structure of this formula, one from the Materials Project in space group P-43n.", "At its size, the gap in r²SCAN is typically 20 to 40% too narrow, by our tests, and can be under half the real one."]}, "run_times": {"this_property": ["r²SCAN single point with band energies, 5 runs (18 atoms, 54 k-points): from 11 s (bands at 24 k-points) to 27 s (bands at 320 k-points) on 16 vCPUs (AMD EPYC), summing to 96 s.", "r²SCAN single point with band energies (18 atoms, 54 k-points, bands at 1 k-point): 13 s on 4 vCPUs (AMD EPYC).", "BoltzTraP2, band interpolation and Boltzmann transport (18 atoms, 7 bands, 373 irreducible k-points): 5 s on 4 vCPUs (AMD EPYC).", "Together these used 27 vCPU-minutes."]}}